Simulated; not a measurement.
{"formula": "Mg6RhAu2", "space_group": "P-3m1", "property": "Mössbauer parameters", "of": {"nucleus": "197Au"}, "method": {"name": "r²SCAN", "program": "dft", "known_error": "Those of linear gold(I) were 11 to 38% too small, and those of square-planar gold(III) up to 1.9 mm/s off, most of all where the measured one is near zero."}, "notes": ["Spin–orbit coupling is left out, which can move the gradients at and beside Au. In our tests it moved some heavy elements' by next to nothing, and Bi's in Bi₂Se₃ by over half.", "The line was fitted to shifts from −1.47 to +2.45 mm/s, so one outside that range may be further off."], "structure": {"cell": {"a": 4.637, "c": 8.617}, "sites": [["Mg", "2c", 0, 0, 0.2987], ["Mg", "2d", "1/3", "2/3", 0.0847], ["Mg", "2d", "1/3", "2/3", 0.4382], ["Rh", "1a", 0, 0, 0], ["Au", "2d", "1/3", "2/3", 0.7595]], "relaxed_in": "r²SCAN", "starting_structure": "a calculated one from the Alexandria database"}, "values": {"sites": {"Au": {"isomer_shift_mm_per_s": null, "quadrupole_splitting_mm_per_s": -0.25, "Vzz_1e21_V_per_m2": -2.38, "asymmetry": 0, "Vzz_axis": "along c (towards a neighbouring Mg)"}}}, "ground_state": {"method": "r²SCAN", "program": "dft", "energy_above_hull_meV_per_atom": 84, "magnetic_order": "none"}, "notes_on_the_results": {"notes": ["The parameters are for atoms at rest. Velocities are for the γ ray of 77.3 keV. The splitting has the sign of eQVzz, for the ground level's tabulated quadrupole moment Q of +547 mb (Stone, IAEA, INDC(NDS)-0833, 2021).", "At Au the isomer shift comes out as +4.02 mm/s.", "At Au, a coarser mesh of k-points changes the quadrupole splitting by 0.03 mm/s.", "By Löwdin's projections in the DFT code, Au's d orbitals hold 9.81 electrons, and dxy + dx²−y² − (dxz + dyz)/2 − dz² is 0.00, with z along the axis of Vzz. These counts move charge from anions to cations, so they compare only between sites with like neighbours, and to about 0.03 electron. A positive imbalance makes Vzz more positive, but uneven p orbitals, which aren't counted, often outweigh it.", "The isomer shift is against a source in Pt, from the density at the nucleus by a straight line that is fitted to the measured shifts of 12 sites. It misses those by nearly a fifth of their range, so the shift isn't given as a value."]}, "run_times": {"this_property": ["r²SCAN single point with electric field gradients (9 atoms, 3,000 k-points): 67 s on 4 vCPUs (Intel Xeon).", "r²SCAN single point with electric field gradients on a coarser k-mesh as a check (9 atoms, 1,536 k-points): 68 s on 4 vCPUs (Intel Xeon).", "r²SCAN single point (9 atoms, 648 k-points): 25 s on 4 vCPUs (Intel Xeon).", "Together these used 11 vCPU-minutes."]}}